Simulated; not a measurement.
{"formula": "Zn2NiIrO6", "space_group": "P2_1/c", "property": "relaxed structure and formation energy", "method": {"name": "r²SCAN+U (U = 2.4 eV on Ni)", "program": "dft", "known_error": "On oxides and halides with a U in our tests, it missed measured formation enthalpies by 0.03 eV per atom and volumes by 1% on average. Its competing phases and elements may have used any of our builds. Put on one zero, their energies agreed within 0.13 meV per atom in nine of ten, but about one magnetic run in fifty ended in another state."}, "notes": ["A learned potential took the relaxation's first steps, and DFT finished it. No distortion of lower symmetry was looked for, except any that an order of spins or orbitals brings, so the crystal may be unstable against one.", "The values with spin–orbit coupling rest on a further run, with no atom moved and the spins started along c. All the others leave it out.", "The hull is built from a list of measured and predicted phases of these elements, in the same method. Most of those were relaxed by a learned potential and then loosely by DFT, which in a few left the potential's cell as it was.", "The energies of the metals with a U, and of O₂, F₂ and Cl₂, each have a shift that is fitted to measured formation enthalpies.", "A label such as O1 counts that element's sites, in the structure's order.", "The formation energy is relative to hcp Zn, Ni's fitted energy, fcc Ir and O₂'s fitted energy.", "Our list of phases has no other structure of this formula, so none was compared.", "The relaxed crystal is itself among the listed phases, one from the Materials Project.", "Its gap is called direct or indirect in the zone of the magnetic cell, which is twice as large as the crystal's primitive cell and folds its bands.", "Its band edges weren't searched for again with spin–orbit coupling, so its gap with that may be too wide. Its two gaps alone don't show whether spin–orbit coupling has inverted the bands.", "With spin–orbit coupling a gap in r²SCAN+U is usually too narrow, unless the bands are inverted, so it needn't be nearer the real one than the gap without.", "The magnetic orders were compared without spin–orbit coupling, which is strong on Ir, and can change which is lowest.", "r²SCAN+U can choose the wrong magnetic order, or give one to a crystal that really has none."], "caution": "Some of these results are doubtful; see the notes after them.", "values": {"formation_energy_eV_per_atom": -1.212, "energy_above_hull_meV_per_atom": 74, "band_gap_eV": 0.34, "gap_is_direct": false, "least_direct_gap_eV": 0.41, "density_g_per_cm3": 7.86, "volume_Å3_per_atom": 10.1, "magnetic_order": "antiferromagnetic", "kind_of_order_is_decided_in_this_method": true, "net_moment_μB_per_formula_unit": 0.0, "formation_energy_with_spin_orbit_eV_per_atom": -1.221, "band_gap_with_spin_orbit_eV": 0.23, "dimensions_of_bonding": 3, "is_polar": false, "nearest_neighbours_Å": {"Ir–O": 1.91, "Ni–O": 1.99, "Zn–O": 1.99}, "neighbours": {"Zn": "8 O (4 at 1.99 to 2.02 and 4 at 2.54 to 2.78 Å) [2 more O at 3.26 to 3.31 Å]", "Ni": "6 O (2 at 1.99, 2 at 2.09 and 2 at 2.11 Å) [NiO₆ octahedron, angles 83 to 97°]", "Ir": "6 O (2 at 1.91, 2 at 1.92 and 2 at 1.98 Å) [IrO₆ octahedron, angles 87 to 93°]", "O1": "1 Ir at 1.98 Å, 2 Zn at 2.01 and 2.02 Å and 1 Ni at 2.11 Å", "O2": "1 Ir at 1.92 Å, 1 Ni at 1.99 Å and 2 Zn at 1.99 and 2.54 Å", "O3": "1 Ir at 1.91 Å, 3 Zn (1 at 1.99, 1 at 2.64 and 1 at 2.75 Å) and 1 Ni at 2.09 Å"}, "shortest_distances_of_other_pairs_Å": {"Zn–Ni": 3.03, "Zn–Ir": 3.1, "Zn–Zn": 3.56, "Ni–Ir": 3.65}, "lowest_mixture_of_other_formulas": [{"formula": "NiIr2O6", "space_group": "P4_2/mnm", "share_of_atoms": 0.45, "formation_energy_eV_per_atom": -1.053, "structure_is_by_analogy": true}, {"formula": "ZnO", "space_group": "P6_3mc", "share_of_atoms": 0.35, "formation_energy_eV_per_atom": -1.71, "structure_is_from": "the Materials Project"}, {"formula": "ZnNi2O4", "space_group": "I4_1/a", "share_of_atoms": 0.175, "formation_energy_eV_per_atom": -1.222, "structure_is_from": "the Materials Project"}, {"formula": "O2", "share_of_atoms": 0.025}], "energy_above_that_mixture_meV_per_atom": 74}, "structure": {"cell": {"a": 5.161, "b": 5.151, "c": 9.124, "beta": 123.65}, "sites": [["Zn", "4e", 0.2296, 0.0335, 0.7422], ["Ni", "2a", 0, 0, 0], ["Ir", "2d", 0.5, 0, 0.5], ["O", "4e", 0.1426, 0.0894, 0.2603], ["O", "4e", 0.2351, 0.6685, 0.0574], ["O", "4e", 0.418, 0.1839, 0.076]], "relaxed_in": "r²SCAN+U (U = 2.4 eV on Ni)", "before_relaxation": {"source": "a calculated one from the Materials Project", "space_group": "P2_1/c", "cell": {"a": 5.246, "b": 5.212, "c": 9.25, "beta": 123.6}, "sites": [["Zn", "4e", 0.2263, 0.0305, 0.7419], ["Ni", "2a", 0, 0, 0], ["Ir", "2d", 0.5, 0, 0.5], ["O", "4e", 0.1463, 0.0889, 0.2607], ["O", "4e", 0.2336, 0.6667, 0.0566], ["O", "4e", 0.419, 0.1819, 0.0747]]}}, "notes_on_the_results": {"notes": ["Through its 8 O, Zn shares faces with 1 Ni and 1 Ir, edges with 4 Zn, 2 Ni and 2 Ir, and corners with 6 Zn, 1 Ni and 1 Ir. Through its 6 O, Ni shares faces with 2 Zn, edges with 4 Zn, and corners with 2 Zn and 6 Ir. Through its 6 O, Ir shares faces with 2 Zn, edges with 4 Zn, and corners with 2 Zn and 6 Ni.", "Occupations of the d shells' natural orbitals, out of 1 for each spin, with U = 2.4 eV on Ni: Ni, majority 1.00 × 2, 0.99 × 2, 0.97 and minority 1.00, 0.99, 0.98, 0.16, 0.14.", "The electrons with a U may settle in several states, and this is the lowest that a search found in this cell.", "The crystal has moments on Ir, which has no U, and in our tests on such compounds the gap in r²SCAN+U was typically a third of HSE06's."]}, "run_times": {"relaxation_and_ground_state": ["The learned potential PET-OMat, first guess at the structure, which DFT may not use (20 atoms): 9 s on 4 vCPUs (AMD EPYC).", "r²SCAN+U single point, 4 runs (20 atoms, 48 k-points, spin-polarised): 23 to 42 s each on 4 vCPUs (AMD EPYC), summing to 2.0 min.", "r²SCAN+U single point, 48 runs: from 8 s (20 atoms, 150 k-points, light settings) to 2.7 min (40 atoms, 240 k-points, spin-polarised) on 16 vCPUs, summing to 38 min.", "r²SCAN+U search for the lowest filling of the orbitals, 4 runs (spin-polarised, light settings): from 38 s (40 atoms, 9 k-points) to 5.2 min (20 atoms, 18 k-points) on 4 vCPUs (AMD EPYC), summing to 11 min.", "r²SCAN+U relaxation, 10 runs (spin-polarised): from 50 s (20 atoms, 200 k-points, 6 steps) to 2.4 min (40 atoms, 96 k-points, 7 steps) on 16 vCPUs (AMD EPYC), summing to 13 min.", "r²SCAN+U single point, 2 runs (20 atoms, 48 k-points, spin-polarised): 26 to 29 s each on 4 vCPUs (AMD EPYC).", "r²SCAN+U single point (20 atoms, 480 k-points, spin-polarised): 45 s on 16 vCPUs (AMD EPYC).", "r²SCAN+U relaxation (20 atoms, 200 k-points, spin-polarised, 7 steps): 42 s on 16 vCPUs (AMD EPYC).", "r²SCAN+U single point with band energies, 4 runs (40 atoms, spin-polarised): from 44 s (32 k-points, bands at 15 k-points) to 3.7 min (240 k-points, bands at 91 k-points) on 16 vCPUs (AMD EPYC), summing to 10 min.", "r²SCAN+U+SOC single point with band energies (40 atoms, 32 k-points, bands at 15 k-points): 13 min on 16 vCPUs (AMD EPYC).", "Together these used 21 vCPU-hours."]}}